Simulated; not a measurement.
{"formula": "ZnSO4·7H2O", "space_group": "P2_12_12_1", "property": "relaxed structure and ground state", "method": {"name": "LAK", "program": "VASP 6.6.1", "in_general": "The crystal is relaxed with density functional theory in VASP, a plane-wave PAW code, using LAK, a meta-GGA functional, with spin. DFT starts from a learned potential's guess (PET-MAD or PET-OMat) where that lies near the starting structure, and from the starting structure too where the guess goes far. A few collinear magnetic orders are tried wherever a moment survives, and the relaxation keeps the starting symmetry unless such an order lowers it. All this is at 0 K, for perfectly ordered crystals, without zero-point energy, spin–orbit coupling, a Hubbard U or long-range dispersion forces. VASP gives the energies, forces and stresses, and our own optimiser moves the atoms and the cell, with the stress corrected for the finite cutoff."}, "structure": {"cell": {"a": 6.726, "b": 11.793, "c": 11.944}, "sites": [["Zn", "4a", 0.0416, 0.0828, 0.3968], ["H", "4a", -0.0051, 0.5218, 0.3659], ["H", "4a", 0.0111, 0.8953, 0.5247], ["H", "4a", 0.0217, 0.6373, 0.8861], ["H", "4a", 0.054, 0.57, 0.4821], ["H", "4a", 0.1057, 0.27, 0.2815], ["H", "4a", 0.1254, 0.7675, 0.1953], ["H", "4a", 0.0894, 0.9053, -0.0009], ["H", "4a", 0.2194, 0.5816, 0.9356], ["H", "4a", 0.1609, 0.7806, 0.9683], ["H", "4a", 0.1923, 0.8772, 0.4455], ["H", "4a", 0.1872, 0.4199, 0.7235], ["H", "4a", 0.1977, 0.9193, 0.7246], ["H", "4a", 0.2421, 0.5422, 0.6797], ["H", "4a", 0.2512, 0.9546, 0.2473], ["S", "4a", 0.006, 0.223, 0.8233], ["O", "4a", 0.0042, 0.2469, 0.3358], ["O", "4a", 0.0185, 0.349, 0.8244], ["O", "4a", 0.0708, 0.5043, 0.4334], ["O", "4a", 0.0725, 0.1772, 0.9316], ["O", "4a", 0.0643, 0.9168, 0.4518], ["O", "4a", 0.1047, 0.6303, 0.9531], ["O", "4a", 0.1373, 0.1789, 0.7315], ["O", "4a", 0.2001, 0.6869, 0.6994], ["O", "4a", 0.1914, 0.0307, 0.2455], ["O", "4a", 0.189, 0.861, 0.9582], ["O", "4a", 0.2379, 0.539, 0.1665]], "relaxed_in": "LAK", "starting_structure": "a measured one from the Crystallography Open Database", "before_relaxation": {"space_group": "P2_12_12_1", "cell": {"a": 6.772, "b": 11.728, "c": 11.973}, "sites": [["Zn", "4a", 0.0399, 0.0777, 0.3939], ["H", "4a", 0.015, 0.518, 0.374], ["H", "4a", 0.026, 0.885, 0.496], ["H", "4a", 0.038, 0.631, 0.903], ["H", "4a", 0.06, 0.568, 0.475], ["H", "4a", 0.085, 0.254, 0.271], ["H", "4a", 0.092, 0.754, 0.193], ["H", "4a", 0.122, 0.904, 0.005], ["H", "4a", 0.176, 0.585, 0.945], ["H", "4a", 0.186, 0.81, 0.965], ["H", "4a", 0.197, 0.871, 0.432], ["H", "4a", 0.21, 0.436, 0.714], ["H", "4a", 0.216, 0.912, 0.724], ["H", "4a", 0.238, 0.542, 0.695], ["H", "4a", 0.246, 0.964, 0.25], ["S", "4a", 0.0092, 0.2266, 0.817], ["O", "4a", 0.0047, 0.2392, 0.3293], ["O", "4a", 0.0171, 0.3511, 0.814], ["O", "4a", 0.0657, 0.5097, 0.4376], ["O", "4a", 0.0737, 0.1851, 0.9247], ["O", "4a", 0.0737, 0.9147, 0.4512], ["O", "4a", 0.1091, 0.627, 0.96], ["O", "4a", 0.1369, 0.1803, 0.7287], ["O", "4a", 0.1924, 0.6886, 0.7047], ["O", "4a", 0.1939, 0.0288, 0.2485], ["O", "4a", 0.2032, 0.8642, 0.964], ["O", "4a", 0.2269, 0.5318, 0.1726]]}}, "values": {"volume_Å3_per_atom": 8.77, "density_g_per_cm3": 2.02, "formation_energy_eV_per_atom": -1.207, "band_gap_eV": 5.2, "least_direct_gap_eV": 5.2, "magnetic_order": "none"}, "measured": ["The calculation began from the structure of COD 9017540 (Anderson et al., Mineralogical Magazine, 2005)."], "notes_on_the_results": {"notes": ["Relaxed ZnSO₄·7H₂O: space group P2_12_12_1, 108 atoms in the primitive cell, 8.77 Å³ per atom, 2.02 g/cm³", "Neighbours: Zn has 6 O at 2.06 to 2.16 Å [ZnO₆ octahedron, angles 86 to 97°]. H1, H2, H3, H4, H6, H7, H9, H11, H12 and H14 have 1 O at 0.97 to 0.98 Å, and face 1 O at 1.75 to 1.89 Å (O–H···O 159 to 173°). H5, H8, H10 and H13 have 1 O at 0.98 Å, and face 1 O at 1.71 to 1.75 Å (O–H···O 169 to 178°). S has 4 O at 1.47 to 1.50 Å. O1, O5, O6, O9, O10 and O11 have 2 H at 0.97 to 0.98 Å (104 to 109° apart) and 1 Zn at 2.06 to 2.16 Å. O2, O4, O7 and O8 have 1 S at 1.47 to 1.50 Å. O3 has 2 H at 0.98 Å (105° apart).", "The strongest bonds, judged by their lengths, form separate ZnO₆H₁₂, SO₄ and H₂O groups, and the shortest contact between those is H–O at 1.71 Å. Between atoms other than H it is O–O at 2.69 Å.", "DFT ends in this structure both from the starting structure and from a learned potential's guess.", "Formation energy: −1.207 eV per atom, from hcp Zn (space group P6_3/mmc), H₂ molecules, orthorhombic S₈ (space group Fddd) and O₂ molecules.", "Magnetism: no moments survive from a start with parallel spins.", "Band gap (LAK): 5.20 eV, direct, at Γ. The valence bands are as high at a point near k = (0.27, 0, 0), to within 0.01 eV. Here k is in the reciprocal axes of the conventional cell."]}, "run_times": {"this_calculation": ["The learned potential PET-MAD, first guess at the structure, which DFT may not use (108 atoms): 69 s on 4 vCPUs (Intel Xeon).", "VASP, LAK single point, 2 runs (108 atoms, 8 k-points, spin-polarised, light settings): 18 to 31 min each on 16 vCPUs.", "The learned potential PET-OMat, finite-difference Hessian to precondition DFT's relaxation, 4 runs (108 atoms): 52 to 75 s each on 4 vCPUs, summing to 4.2 min.", "VASP, LAK relaxation, 2 runs (108 atoms): 70 min (4 k-points, 14 steps) and 2.3 h (8 k-points, 10 steps) on 16 vCPUs.", "VASP, LAK relaxation (108 atoms, 24 k-points, 5 steps): 47 min on 32 vCPUs (AMD EPYC).", "VASP, LAK relaxation, unconverged (108 atoms, 4 k-points, 26 steps): 3.3 h on 16 vCPUs (AMD EPYC).", "VASP, LAK single point with band energies (108 atoms, 12 k-points, bands at 57 k-points): 82 min on 16 vCPUs (AMD EPYC).", "Together these used 168 vCPU-hours."]}}